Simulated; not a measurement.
{"series": "On HfF₄(100), one Hf atom takes one NMe₂ after another", "what_changes": "their number", "about": "These values are gathered from the members' own records, and the series may have further members that aren't given here. A pair of members is compared in the methods that have both. The methods disagree on it if two put it in opposite orders, each by more than any stated margin, and it's otherwise too close to tell if one is within that margin. Signs are counted likewise. A percentage is null where the mean size is within the margin. Agreement between methods doesn't show that they're right.", "quantities": [{"quantity": "the energy to take up the last ligand from its acid, in eV", "methods_and_checks": ["A model of a step in thermal atomic layer etching. Materials and reagents are varied systematically, so this pair needn't be a known or workable etch. Each value is the energy of its equation's right side less the left, so a large positive one is a very unfavourable step. What isn't in square brackets is a gas. Each gas is the one written molecule, though some would condense or form dimers, as those of Al and Ga do strongly. Plane-wave PAW DFT, with no zero-point terms. Learned potentials proposed the structures, r²SCAN+rVV10 converged them, and any other method is a single point on those. RPBE has no dispersion term, so can put a state that dispersion binds, as it does a large adsorbed molecule, far too high. This sort missed our check against the temperatures at which chlorosilanes and TiCl₄ begin to etch fluoride powders, which tests only an order. Over 17 cases, the energy of an atom's whole removal from one flat face in r²SCAN+rVV10 put 28 of 38 like pairs (74%) in the measured order, where the mark was 75% and chance gives 50%. Those cases rest on seven slabs, and no other ligand or sort of surface was tested. With two or more ligands on the atom, one search alone can miss a far lower form. "], "members": [{"member": "1", "note": "[surface] + HNMe₂ → [Hf with 1 NMe₂] + HF. NMe₂ is dimethylamide.", "r²SCAN+rVV10": 0.68, "HSE06-D3(BJ)": 0.63, "rev-vdW-DF2": 0.7, "RPBE": 1.18, "ωB97M-V": 0.69}, {"member": "2", "note": "[Hf with 1 NMe₂] + HNMe₂ → [Hf with 2 NMe₂] + HF. NMe₂ is dimethylamide. By a learned potential, the surface with 2 NMe₂ on its Hf atom and 2 F fewer is metastable by about 0.3 eV.", "r²SCAN+rVV10": 0.99, "HSE06-D3(BJ)": 0.99, "rev-vdW-DF2": 1.0, "RPBE": 1.77, "ωB97M-V": 0.92}, {"member": "3", "note": "[Hf with 2 NMe₂] + HNMe₂ → [Hf with 3 NMe₂] + HF. With 3 NMe₂, the Hf atom has moved 2.7 Å from its site, and is already partly removed. NMe₂ is dimethylamide. By a learned potential, the surface with 3 NMe₂ on its Hf atom and 3 F fewer is metastable by about 0.6 eV.", "r²SCAN+rVV10": 1.81, "HSE06-D3(BJ)": 1.59, "rev-vdW-DF2": 1.47, "RPBE": 1.4, "ωB97M-V": 1.76}, {"member": "4", "note": "[Hf with 3 NMe₂] + HNMe₂ → [Hf with 4 NMe₂] + HF. With 3 NMe₂, the Hf atom has moved 2.7 Å from its site, and is already partly removed. With 4 NMe₂, the Hf atom has moved 2.7 Å from its site, and is already partly removed. NMe₂ is dimethylamide. By a learned potential, the surface with 3 NMe₂ on its Hf atom and 3 F fewer is metastable by about 0.6 eV.", "r²SCAN+rVV10": 1.2, "HSE06-D3(BJ)": 1.13, "rev-vdW-DF2": 1.19, "RPBE": 1.87, "ωB97M-V": 1.13}], "agreement": {"margin": 0.03, "all methods but RPBE": {"on_each_member's_sign": {"agree": 4, "disagree": 0}, "on_each_pair's_order": {"agree": 6, "disagree": 0}}, "all methods": {"on_each_member's_sign": {"agree": 4, "disagree": 0}, "on_each_pair's_order": {"agree": 4, "disagree": 2}}, "HSE06-D3(BJ) against r²SCAN+rVV10": {"on_each_member's_sign": {"agree": 4, "disagree": 0}, "on_each_pair's_order": {"agree": 6, "disagree": 0}, "mean_difference": -0.085, "mean_absolute_difference_as_percent_of_the_mean_size": 7.3, "mean_absolute_difference_in_changes_between_members_as_percent_of_their_mean_size": 18.9}, "rev-vdW-DF2 against r²SCAN+rVV10": {"on_each_member's_sign": {"agree": 4, "disagree": 0}, "on_each_pair's_order": {"agree": 6, "disagree": 0}, "mean_difference": -0.08, "mean_absolute_difference_as_percent_of_the_mean_size": 8.1, "mean_absolute_difference_in_changes_between_members_as_percent_of_their_mean_size": 30.6}, "ωB97M-V against r²SCAN+rVV10": {"on_each_member's_sign": {"agree": 4, "disagree": 0}, "on_each_pair's_order": {"agree": 6, "disagree": 0}, "mean_difference": -0.045, "mean_absolute_difference_as_percent_of_the_mean_size": 4.3, "mean_absolute_difference_in_changes_between_members_as_percent_of_their_mean_size": 7.2}, "RPBE against r²SCAN+rVV10": {"on_each_member's_sign": {"agree": 4, "disagree": 0}, "on_each_pair's_order": {"agree": 4, "disagree": 2}, "mean_difference": 0.385, "mean_absolute_difference_as_percent_of_the_mean_size": 50.4, "mean_absolute_difference_in_changes_between_members_as_percent_of_their_mean_size": 103.9}}}, {"quantity": "the energy for the atom to leave with its ligands, in eV", "methods_and_checks": ["A model of a step in thermal atomic layer etching. Materials and reagents are varied systematically, so this pair needn't be a known or workable etch. Each value is the energy of its equation's right side less the left, so a large positive one is a very unfavourable step. What isn't in square brackets is a gas. Each gas is the one written molecule, though some would condense or form dimers, as those of Al and Ga do strongly. Plane-wave PAW DFT, with no zero-point terms. Learned potentials proposed the structures, r²SCAN+rVV10 converged them, and any other method is a single point on those. RPBE has no dispersion term, so can put a state that dispersion binds, as it does a large adsorbed molecule, far too high. This sort missed our check against the temperatures at which chlorosilanes and TiCl₄ begin to etch fluoride powders, which tests only an order. Over 17 cases, the energy of an atom's whole removal from one flat face in r²SCAN+rVV10 put 28 of 38 like pairs (74%) in the measured order, where the mark was 75% and chance gives 50%. Those cases rest on seven slabs, and no other ligand or sort of surface was tested. With two or more ligands on the atom, one search alone can miss a far lower form. "], "members": [{"member": "1", "note": "[Hf with 1 NMe₂] → [vacancy] + HfF₃(NMe₂).", "r²SCAN+rVV10": 4.06, "HSE06-D3(BJ)": 3.64, "rev-vdW-DF2": 3.05, "RPBE": 0.8, "ωB97M-V": 4.09}, {"member": "2", "note": "[Hf with 2 NMe₂] → [vacancy] + HfF₂(NMe₂)₂. By a learned potential, the surface with 2 NMe₂ on its Hf atom and 2 F fewer is metastable by about 0.3 eV.", "r²SCAN+rVV10": 4.23, "HSE06-D3(BJ)": 3.75, "rev-vdW-DF2": 3.15, "RPBE": 0.29, "ωB97M-V": 4.32}, {"member": "3", "note": "[Hf with 3 NMe₂] → [vacancy] + HfF(NMe₂)₃. With 3 NMe₂, the Hf atom has moved 2.7 Å from its site, and is already partly removed. By a learned potential, the surface with 3 NMe₂ on its Hf atom and 3 F fewer is metastable by about 0.6 eV.", "r²SCAN+rVV10": 3.6, "HSE06-D3(BJ)": 3.29, "rev-vdW-DF2": 2.83, "RPBE": 0.22, "ωB97M-V": 3.74}, {"member": "4", "note": "[Hf with 4 NMe₂] → [vacancy] + Hf(NMe₂)₄. With 4 NMe₂, the Hf atom has moved 2.7 Å from its site, and is already partly removed.", "r²SCAN+rVV10": 3.73, "HSE06-D3(BJ)": 3.39, "rev-vdW-DF2": 2.89, "RPBE": -0.2, "ωB97M-V": 3.9}], "agreement": {"margin": 0.03, "all methods but RPBE": {"on_each_member's_sign": {"agree": 4, "disagree": 0}, "on_each_pair's_order": {"agree": 6, "disagree": 0}}, "all methods": {"on_each_member's_sign": {"agree": 3, "disagree": 1}, "on_each_pair's_order": {"agree": 4, "disagree": 2}}, "HSE06-D3(BJ) against r²SCAN+rVV10": {"on_each_member's_sign": {"agree": 4, "disagree": 0}, "on_each_pair's_order": {"agree": 6, "disagree": 0}, "mean_difference": -0.387, "mean_absolute_difference_as_percent_of_the_mean_size": 9.9, "mean_absolute_difference_in_changes_between_members_as_percent_of_their_mean_size": 26.6}, "rev-vdW-DF2 against r²SCAN+rVV10": {"on_each_member's_sign": {"agree": 4, "disagree": 0}, "on_each_pair's_order": {"agree": 6, "disagree": 0}, "mean_difference": -0.925, "mean_absolute_difference_as_percent_of_the_mean_size": 23.7, "mean_absolute_difference_in_changes_between_members_as_percent_of_their_mean_size": 49.5}, "ωB97M-V against r²SCAN+rVV10": {"on_each_member's_sign": {"agree": 4, "disagree": 0}, "on_each_pair's_order": {"agree": 6, "disagree": 0}, "mean_difference": 0.108, "mean_absolute_difference_as_percent_of_the_mean_size": 2.8, "mean_absolute_difference_in_changes_between_members_as_percent_of_their_mean_size": 21.2}, "RPBE against r²SCAN+rVV10": {"on_each_member's_sign": {"agree": 3, "disagree": 1}, "on_each_pair's_order": {"agree": 4, "disagree": 2}, "mean_difference": -3.63, "mean_absolute_difference_as_percent_of_the_mean_size": 92.9, "mean_absolute_difference_in_changes_between_members_as_percent_of_their_mean_size": 116.7}}}, {"quantity": "the energy of the whole removal from this site, in eV", "methods_and_checks": ["A model of a step in thermal atomic layer etching. Materials and reagents are varied systematically, so this pair needn't be a known or workable etch. Each value is the energy of its equation's right side less the left, so a large positive one is a very unfavourable step. What isn't in square brackets is a gas. Each gas is the one written molecule, though some would condense or form dimers, as those of Al and Ga do strongly. Plane-wave PAW DFT, with no zero-point terms. Learned potentials proposed the structures, r²SCAN+rVV10 converged them, and any other method is a single point on those. RPBE has no dispersion term, so can put a state that dispersion binds, as it does a large adsorbed molecule, far too high. This sort missed our check against the temperatures at which chlorosilanes and TiCl₄ begin to etch fluoride powders, which tests only an order. Over 17 cases, the energy of an atom's whole removal from one flat face in r²SCAN+rVV10 put 28 of 38 like pairs (74%) in the measured order, where the mark was 75% and chance gives 50%. Those cases rest on seven slabs, and no other ligand or sort of surface was tested. With two or more ligands on the atom, one search alone can miss a far lower form. "], "members": [{"member": "1", "note": "[surface] + HNMe₂ → [vacancy] + HfF₃(NMe₂) + HF.", "r²SCAN+rVV10": 4.75, "HSE06-D3(BJ)": 4.27, "rev-vdW-DF2": 3.75, "RPBE": 1.98, "ωB97M-V": 4.78}, {"member": "2", "note": "[surface] + 2 HNMe₂ → [vacancy] + HfF₂(NMe₂)₂ + 2 HF.", "r²SCAN+rVV10": 5.9, "HSE06-D3(BJ)": 5.36, "rev-vdW-DF2": 4.85, "RPBE": 3.24, "ωB97M-V": 5.93}, {"member": "3", "note": "[surface] + 3 HNMe₂ → [vacancy] + HfF(NMe₂)₃ + 3 HF.", "r²SCAN+rVV10": 7.1, "HSE06-D3(BJ)": 6.5, "rev-vdW-DF2": 6.0, "RPBE": 4.56, "ωB97M-V": 7.12}, {"member": "4", "note": "[surface] + 4 HNMe₂ → [vacancy] + Hf(NMe₂)₄ + 4 HF.", "r²SCAN+rVV10": 8.42, "HSE06-D3(BJ)": 7.73, "rev-vdW-DF2": 7.25, "RPBE": 6.02, "ωB97M-V": 8.4}], "agreement": {"margin": 0.03, "all methods but RPBE": {"on_each_member's_sign": {"agree": 4, "disagree": 0}, "on_each_pair's_order": {"agree": 6, "disagree": 0}}, "all methods": {"on_each_member's_sign": {"agree": 4, "disagree": 0}, "on_each_pair's_order": {"agree": 6, "disagree": 0}}, "HSE06-D3(BJ) against r²SCAN+rVV10": {"on_each_member's_sign": {"agree": 4, "disagree": 0}, "on_each_pair's_order": {"agree": 6, "disagree": 0}, "mean_difference": -0.577, "mean_absolute_difference_as_percent_of_the_mean_size": 8.8, "mean_absolute_difference_in_changes_between_members_as_percent_of_their_mean_size": 5.7}, "rev-vdW-DF2 against r²SCAN+rVV10": {"on_each_member's_sign": {"agree": 4, "disagree": 0}, "on_each_pair's_order": {"agree": 6, "disagree": 0}, "mean_difference": -1.08, "mean_absolute_difference_as_percent_of_the_mean_size": 16.5, "mean_absolute_difference_in_changes_between_members_as_percent_of_their_mean_size": 4.6}, "ωB97M-V against r²SCAN+rVV10": {"on_each_member's_sign": {"agree": 4, "disagree": 0}, "on_each_pair's_order": {"agree": 6, "disagree": 0}, "mean_difference": 0.015, "mean_absolute_difference_as_percent_of_the_mean_size": 0.4, "mean_absolute_difference_in_changes_between_members_as_percent_of_their_mean_size": 1.3}, "RPBE against r²SCAN+rVV10": {"on_each_member's_sign": {"agree": 4, "disagree": 0}, "on_each_pair's_order": {"agree": 6, "disagree": 0}, "mean_difference": -2.59, "mean_absolute_difference_as_percent_of_the_mean_size": 39.6, "mean_absolute_difference_in_changes_between_members_as_percent_of_their_mean_size": 10.1}}}, {"quantity": "the energy of the whole removal from the bulk crystal, in eV", "methods_and_checks": ["A model of a step in thermal atomic layer etching. Materials and reagents are varied systematically, so this pair needn't be a known or workable etch. Each value is the energy of its equation's right side less the left, so a large positive one is a very unfavourable step. What isn't in square brackets is a gas. Each gas is the one written molecule, though some would condense or form dimers, as those of Al and Ga do strongly. Plane-wave PAW DFT, with no zero-point terms. Learned potentials proposed the structures, r²SCAN+rVV10 converged them, and any other method is a single point on those. RPBE has no dispersion term, so can put a state that dispersion binds, as it does a large adsorbed molecule, far too high. This sort missed our check against the temperatures at which chlorosilanes and TiCl₄ begin to etch fluoride powders, which tests only an order. Over 17 cases, the energy of an atom's whole removal from one flat face in r²SCAN+rVV10 put 28 of 38 like pairs (74%) in the measured order, where the mark was 75% and chance gives 50%. Those cases rest on seven slabs, and no other ligand or sort of surface was tested. With two or more ligands on the atom, one search alone can miss a far lower form. "], "members": [{"member": "1", "note": "[Hf's share of the crystal] + HNMe₂ → HfF₃(NMe₂) + HF.", "r²SCAN+rVV10": 3.83, "HSE06-D3(BJ)": 3.42, "rev-vdW-DF2": 3.03, "RPBE": 1.66, "ωB97M-V": 3.87}, {"member": "2", "note": "[Hf's share of the crystal] + 2 HNMe₂ → HfF₂(NMe₂)₂ + 2 HF.", "r²SCAN+rVV10": 4.98, "HSE06-D3(BJ)": 4.52, "rev-vdW-DF2": 4.14, "RPBE": 2.92, "ωB97M-V": 5.02}, {"member": "3", "note": "[Hf's share of the crystal] + 3 HNMe₂ → HfF(NMe₂)₃ + 3 HF.", "r²SCAN+rVV10": 6.17, "HSE06-D3(BJ)": 5.65, "rev-vdW-DF2": 5.28, "RPBE": 4.24, "ωB97M-V": 6.2}, {"member": "4", "note": "[Hf's share of the crystal] + 4 HNMe₂ → Hf(NMe₂)₄ + 4 HF.", "r²SCAN+rVV10": 7.5, "HSE06-D3(BJ)": 6.89, "rev-vdW-DF2": 6.54, "RPBE": 5.7, "ωB97M-V": 7.49}], "agreement": {"margin": 0.03, "all methods but RPBE": {"on_each_member's_sign": {"agree": 4, "disagree": 0}, "on_each_pair's_order": {"agree": 6, "disagree": 0}}, "all methods": {"on_each_member's_sign": {"agree": 4, "disagree": 0}, "on_each_pair's_order": {"agree": 6, "disagree": 0}}, "HSE06-D3(BJ) against r²SCAN+rVV10": {"on_each_member's_sign": {"agree": 4, "disagree": 0}, "on_each_pair's_order": {"agree": 6, "disagree": 0}, "mean_difference": -0.5, "mean_absolute_difference_as_percent_of_the_mean_size": 8.9, "mean_absolute_difference_in_changes_between_members_as_percent_of_their_mean_size": 5.4}, "rev-vdW-DF2 against r²SCAN+rVV10": {"on_each_member's_sign": {"agree": 4, "disagree": 0}, "on_each_pair's_order": {"agree": 6, "disagree": 0}, "mean_difference": -0.873, "mean_absolute_difference_as_percent_of_the_mean_size": 15.5, "mean_absolute_difference_in_changes_between_members_as_percent_of_their_mean_size": 4.3}, "ωB97M-V against r²SCAN+rVV10": {"on_each_member's_sign": {"agree": 4, "disagree": 0}, "on_each_pair's_order": {"agree": 6, "disagree": 0}, "mean_difference": 0.025, "mean_absolute_difference_as_percent_of_the_mean_size": 0.5, "mean_absolute_difference_in_changes_between_members_as_percent_of_their_mean_size": 1.3}, "RPBE against r²SCAN+rVV10": {"on_each_member's_sign": {"agree": 4, "disagree": 0}, "on_each_pair's_order": {"agree": 6, "disagree": 0}, "mean_difference": -1.99, "mean_absolute_difference_as_percent_of_the_mean_size": 35.4, "mean_absolute_difference_in_changes_between_members_as_percent_of_their_mean_size": 10.2}}}, {"quantity": "the energy to take up the last ligand from another reagent, in eV", "methods_and_checks": ["A model of a step in thermal atomic layer etching. Materials and reagents are varied systematically, so this pair needn't be a known or workable etch. Each value is the energy of its equation's right side less the left, so a large positive one is a very unfavourable step. What isn't in square brackets is a gas. Each gas is the one written molecule, though some would condense or form dimers, as those of Al and Ga do strongly. Plane-wave PAW DFT, with no zero-point terms. Learned potentials proposed the structures, r²SCAN+rVV10 converged them, and any other method is a single point on those. RPBE has no dispersion term, so can put a state that dispersion binds, as it does a large adsorbed molecule, far too high. This sort missed our check against the temperatures at which chlorosilanes and TiCl₄ begin to etch fluoride powders, which tests only an order. Over 17 cases, the energy of an atom's whole removal from one flat face in r²SCAN+rVV10 put 28 of 38 like pairs (74%) in the measured order, where the mark was 75% and chance gives 50%. Those cases rest on seven slabs, and no other ligand or sort of surface was tested. With two or more ligands on the atom, one search alone can miss a far lower form. "], "members": [{"member": "1", "note": "[surface] + Ga(NMe₂)₃ → [Hf with 1 NMe₂] + GaF(NMe₂)₂.", "r²SCAN+rVV10": -0.05, "HSE06-D3(BJ)": -0.06, "rev-vdW-DF2": 0.01, "RPBE": 0.26, "ωB97M-V": -0.01}, {"member": "2", "note": "[Hf with 1 NMe₂] + Ga(NMe₂)₃ → [Hf with 2 NMe₂] + GaF(NMe₂)₂. By a learned potential, the surface with 2 NMe₂ on its Hf atom and 2 F fewer is metastable by about 0.3 eV.", "r²SCAN+rVV10": 0.26, "HSE06-D3(BJ)": 0.31, "rev-vdW-DF2": 0.31, "RPBE": 0.86, "ωB97M-V": 0.22}, {"member": "3", "note": "[Hf with 2 NMe₂] + Ga(NMe₂)₃ → [Hf with 3 NMe₂] + GaF(NMe₂)₂. With 3 NMe₂, the Hf atom has moved 2.7 Å from its site, and is already partly removed. By a learned potential, the surface with 3 NMe₂ on its Hf atom and 3 F fewer is metastable by about 0.6 eV.", "r²SCAN+rVV10": 1.08, "HSE06-D3(BJ)": 0.91, "rev-vdW-DF2": 0.78, "RPBE": 0.49, "ωB97M-V": 1.06}, {"member": "4", "note": "[Hf with 3 NMe₂] + Ga(NMe₂)₃ → [Hf with 4 NMe₂] + GaF(NMe₂)₂. With 3 NMe₂, the Hf atom has moved 2.7 Å from its site, and is already partly removed. With 4 NMe₂, the Hf atom has moved 2.7 Å from its site, and is already partly removed. By a learned potential, the surface with 3 NMe₂ on its Hf atom and 3 F fewer is metastable by about 0.6 eV.", "r²SCAN+rVV10": 0.47, "HSE06-D3(BJ)": 0.45, "rev-vdW-DF2": 0.5, "RPBE": 0.96, "ωB97M-V": 0.43}], "agreement": {"margin": 0.03, "all methods but RPBE": {"on_each_member's_sign": {"agree": 3, "disagree": 0, "too_close_to_tell": 1}, "on_each_pair's_order": {"agree": 6, "disagree": 0}}, "all methods": {"on_each_member's_sign": {"agree": 3, "disagree": 1}, "on_each_pair's_order": {"agree": 4, "disagree": 2}}, "HSE06-D3(BJ) against r²SCAN+rVV10": {"on_each_member's_sign": {"agree": 4, "disagree": 0}, "on_each_pair's_order": {"agree": 6, "disagree": 0}, "mean_difference": -0.0375, "mean_absolute_difference_as_percent_of_the_mean_size": 13.4, "mean_absolute_difference_in_changes_between_members_as_percent_of_their_mean_size": 18.6}, "rev-vdW-DF2 against r²SCAN+rVV10": {"on_each_member's_sign": {"agree": 3, "disagree": 0, "too_close_to_tell": 1}, "on_each_pair's_order": {"agree": 6, "disagree": 0}, "mean_difference": -0.04, "mean_absolute_difference_as_percent_of_the_mean_size": 23.7, "mean_absolute_difference_in_changes_between_members_as_percent_of_their_mean_size": 30.6}, "ωB97M-V against r²SCAN+rVV10": {"on_each_member's_sign": {"agree": 3, "disagree": 0, "too_close_to_tell": 1}, "on_each_pair's_order": {"agree": 6, "disagree": 0}, "mean_difference": -0.015, "mean_absolute_difference_as_percent_of_the_mean_size": 7.5, "mean_absolute_difference_in_changes_between_members_as_percent_of_their_mean_size": 7.2}, "RPBE against r²SCAN+rVV10": {"on_each_member's_sign": {"agree": 3, "disagree": 1}, "on_each_pair's_order": {"agree": 4, "disagree": 2}, "mean_difference": 0.202, "mean_absolute_difference_as_percent_of_the_mean_size": 107.0, "mean_absolute_difference_in_changes_between_members_as_percent_of_their_mean_size": 104.2}}}, {"quantity": "the energy of the whole removal from this site by that reagent, in eV", "methods_and_checks": ["A model of a step in thermal atomic layer etching. Materials and reagents are varied systematically, so this pair needn't be a known or workable etch. Each value is the energy of its equation's right side less the left, so a large positive one is a very unfavourable step. What isn't in square brackets is a gas. Each gas is the one written molecule, though some would condense or form dimers, as those of Al and Ga do strongly. Plane-wave PAW DFT, with no zero-point terms. Learned potentials proposed the structures, r²SCAN+rVV10 converged them, and any other method is a single point on those. RPBE has no dispersion term, so can put a state that dispersion binds, as it does a large adsorbed molecule, far too high. This sort missed our check against the temperatures at which chlorosilanes and TiCl₄ begin to etch fluoride powders, which tests only an order. Over 17 cases, the energy of an atom's whole removal from one flat face in r²SCAN+rVV10 put 28 of 38 like pairs (74%) in the measured order, where the mark was 75% and chance gives 50%. Those cases rest on seven slabs, and no other ligand or sort of surface was tested. With two or more ligands on the atom, one search alone can miss a far lower form. "], "members": [{"member": "1", "note": "[surface] + Ga(NMe₂)₃ → [vacancy] + HfF₃(NMe₂) + GaF(NMe₂)₂.", "r²SCAN+rVV10": 4.01, "HSE06-D3(BJ)": 3.58, "rev-vdW-DF2": 3.05, "RPBE": 1.07, "ωB97M-V": 4.08}, {"member": "2", "note": "[surface] + 2 Ga(NMe₂)₃ → [vacancy] + HfF₂(NMe₂)₂ + 2 GaF(NMe₂)₂.", "r²SCAN+rVV10": 4.43, "HSE06-D3(BJ)": 4.0, "rev-vdW-DF2": 3.47, "RPBE": 1.42, "ωB97M-V": 4.54}, {"member": "3", "note": "[surface] + 3 Ga(NMe₂)₃ → [vacancy] + HfF(NMe₂)₃ + 3 GaF(NMe₂)₂.", "r²SCAN+rVV10": 4.89, "HSE06-D3(BJ)": 4.45, "rev-vdW-DF2": 3.92, "RPBE": 1.83, "ωB97M-V": 5.02}, {"member": "4", "note": "[surface] + 4 Ga(NMe₂)₃ → [vacancy] + Hf(NMe₂)₄ + 4 GaF(NMe₂)₂.", "r²SCAN+rVV10": 5.48, "HSE06-D3(BJ)": 5.0, "rev-vdW-DF2": 4.48, "RPBE": 2.37, "ωB97M-V": 5.61}], "agreement": {"margin": 0.03, "all methods but RPBE": {"on_each_member's_sign": {"agree": 4, "disagree": 0}, "on_each_pair's_order": {"agree": 6, "disagree": 0}}, "all methods": {"on_each_member's_sign": {"agree": 4, "disagree": 0}, "on_each_pair's_order": {"agree": 6, "disagree": 0}}, "HSE06-D3(BJ) against r²SCAN+rVV10": {"on_each_member's_sign": {"agree": 4, "disagree": 0}, "on_each_pair's_order": {"agree": 6, "disagree": 0}, "mean_difference": -0.445, "mean_absolute_difference_as_percent_of_the_mean_size": 9.5, "mean_absolute_difference_in_changes_between_members_as_percent_of_their_mean_size": 3.3}, "rev-vdW-DF2 against r²SCAN+rVV10": {"on_each_member's_sign": {"agree": 4, "disagree": 0}, "on_each_pair's_order": {"agree": 6, "disagree": 0}, "mean_difference": -0.972, "mean_absolute_difference_as_percent_of_the_mean_size": 20.7, "mean_absolute_difference_in_changes_between_members_as_percent_of_their_mean_size": 2.7}, "ωB97M-V against r²SCAN+rVV10": {"on_each_member's_sign": {"agree": 4, "disagree": 0}, "on_each_pair's_order": {"agree": 6, "disagree": 0}, "mean_difference": 0.11, "mean_absolute_difference_as_percent_of_the_mean_size": 2.3, "mean_absolute_difference_in_changes_between_members_as_percent_of_their_mean_size": 4.1}, "RPBE against r²SCAN+rVV10": {"on_each_member's_sign": {"agree": 4, "disagree": 0}, "on_each_pair's_order": {"agree": 6, "disagree": 0}, "mean_difference": -3.03, "mean_absolute_difference_as_percent_of_the_mean_size": 64.4, "mean_absolute_difference_in_changes_between_members_as_percent_of_their_mean_size": 11.5}}}]}